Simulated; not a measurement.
{"formula": "Ca6HfO8", "space_group": "Fm-3m", "property": "point defect", "of": {"defect": "La on Ca's site"}, "method": {"name": "HSE06 supercell at one k-point, with the atoms held where r²SCAN left them after a search in PBEsol, and corrected for its size", "program": "VASP 6.6.1, with our DFT code for the band gap and the permittivities, and pydefect 0.10.1 for the correction", "known_error": "Twenty donors' levels were 0.13 eV from measured ones on average, but the eight deeper than 0.1 eV were 0.3 off and the worst 1.2."}, "notes": ["Where La has a partly filled d or f shell, its levels are less sure, since its structures and spins come from semilocal functionals, and a hybrid too can misplace such a shell.", "Only the nearest neighbours are listed, so longer bonds may be left out.", "The remaining notes are on the crystal's structure and ground state.", "The gap in r²SCAN is typically 20 to 30% too narrow, by our tests."], "caution": "Some of these results are doubtful; see the notes after them.", "values": {"host_band_gap_eV": 5.85, "stable_charges": null, "transition_levels": [{"charges": "+1/0", "above_valence_band_eV": null, "below_conduction_band_eV": null}]}, "structure": {"cell": {"a": 9.529}, "sites": [["Ca", "24d", 0, 0.25, 0.25], ["Hf", "4a", 0, 0, 0], ["O", "8c", 0.25, 0.25, 0.25], ["O", "24e", 0.2202, 0, 0]], "relaxed_in": "r²SCAN", "starting_structure": "a calculated one from the Materials Project"}, "ground_state": {"method": "r²SCAN", "program": "our DFT code", "energy_above_hull_meV_per_atom": 12, "magnetic_order": "none"}, "notes_on_the_results": {"notes": ["Charges from +1 to −3 were calculated, in a supercell of 60 atoms whose images lie 9.5 Å apart. There, at one mean-value k-point, away from Γ, VASP relaxed 20 defect structures with PBEsol, and then, with r²SCAN, the best at each charge that the defect held. A relaxation stops, often at its first step in the second functional, once it is predicted to gain under 4 meV more in the first or 8 meV in the second, and that gain is counted. One that runs out of steps may have up to 50 meV left. The size correction (after Kumagai and Oba) uses a static permittivity of 12.4.", "VASP then ran HSE06 on four of the defect's structures and on the perfect cell, with the atoms held. Those are the states that were stable in r²SCAN or might become so, with any other spin that lay lowest in PBEsol but that neither of the two could hold, and the hybrid hasn't tested any other charge. The valence-band top is the perfect cell's highest level, moved by r²SCAN's step from its k-point to the true top, and the gap of 5.8 eV is HSE06's by our DFT code. These values leave out spin–orbit coupling, which narrows the ground state's gap by 0.04 eV.", "The study in r²SCAN has these doubts. At a charge of 0 the electron settles on La, whose empty 4f levels r²SCAN puts too low, so that charge's energy and levels aren't settled. The hybrid ran only on its structures, so a level beside a charge of 0 isn't settled here either.", "As the Fermi level rises through the gap, the defect's charge seems to go from +1 to 0. (+1/0) isn't settled: at a charge of 0, the study in r²SCAN, with self-interaction taken out, traps its electron, and the hybrid binds it less than that study does, and by under 0.6 eV if at all, on a structure from that study. Whatever that state's energy, the charges +1 and −1 cross 5.69 eV above the valence-band top and 0.16 eV below the conduction-band bottom, so the donor level is at least that deep. It isn't known whether the defect can turn negative.", "Counting from the valence-band top, the study from r²SCAN's energies, in the same gap, has (+1/0) at 5.10 eV. That study's energy at a charge of 0 isn't plain r²SCAN's, whose self-interaction tends to spread a carrier. The trapped electron's energy is taken from its orbital, as calculated in the same structure without that carrier. Not all of that study's levels are settled.", "At a charge of +1, it has 6 O at 2.41 Å, where Ca had 6 O at 2.39 Å.", "With self-interaction taken out, the study in r²SCAN traps an electron 0.74 eV from the conduction-band bottom, at a charge of 0. Methods can differ by half an eV or more on such a carrier, even on one structure.", "These further numbers aren't settled. A state at a charge of 0 isn't counted, since a carrier is bound less than in r²SCAN with its self-interaction taken out. If it is counted, then by HSE06's own states, at +1, 0 and −1, (+1/0) lies 0.38 eV below the conduction-band bottom.", "No starting structure put a second electron into the first one's distortion, so a state with two may lie lower than any here, which would deepen its level or add one.", "HSE06 often makes so wide a gap too narrow, by a few tenths of an eV or, in the widest, by over 2 eV, so levels may lie further from one edge or both than is given, and one just inside the true gap may be missed."]}, "run_times": {"this_property": ["Our DFT code, r²SCAN single point (15 atoms, 4×4×4 k-mesh): 7 s on 4 vCPUs (AMD EPYC).", "Our DFT code, HSE06 single point (15 atoms, 3×3×3 k-mesh): 24 s on 16 vCPUs (AMD EPYC).", "Our DFT code, r²SCAN single point with band energies (15 atoms, 5×5×5 k-mesh, bands at 4 k-points): 7 s on 4 vCPUs (AMD EPYC).", "Our DFT code, r²SCAN DFPT Γ-point phonons, permittivity and Born charges with their ground state (15 atoms, 4×4×4 k-mesh, further k-points of its own for the field's response): 23 s on 16 vCPUs (AMD EPYC).", "pydefect, finite-size charge corrections, 30 runs: 2 to 6 s each on 4 vCPUs (AMD EPYC), summing to 89 s.", "Its runs, timed or not, include those on the perfect crystal, and the semilocal search for the defect's structures."]}}